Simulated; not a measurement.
{"step": "the O vacancy + H₂ → 2 H on its cations", "site": "a vacancy of O", "place": "0.1 Å into the amorphous Al₂O₃ from interface 1, bixbyite In₂O₃(001) under amorphous Al₂O₃", "stack": "amorphous Al₂O₃ on bixbyite In₂O₃(001)", "series": ["the reactions of one O vacancy (at O118, a vacancy of O) in a stack of amorphous Al₂O₃ on bixbyite In₂O₃(001), by the reagent", "the step the O vacancy + H₂ → 2 H on its cations, at the O vacancy of amorphous Al₂O₃ in a stack of amorphous Al₂O₃ on bixbyite In₂O₃(001), by its depth at interface 1, bixbyite In₂O₃(001) under amorphous Al₂O₃"], "model": "The clean cell has 230 atoms and is 10.2 × 10.2 Å in the plane. It repeats 15 Å of bixbyite In₂O₃ and 12 Å of amorphous Al₂O₃, with no vacuum. The periodic stack has 15 Å of bixbyite In₂O₃(001), at its own lattice, and 12 Å of amorphous Al₂O₃, with two abrupt interfaces and no hydrogen. The glass was melted and quenched between the crystal's faces, with springs to keep the crystal whole, on the learned potential NEP89, and then annealed on the learned potential PET-MAD, while a restraint kept the layers from polarising along the normal. This one was chosen from 8 that r²SCAN relaxed, by their energies, gaps, built-in fields and odd coordinations. r²SCAN aged it by keeping whichever of 140 local disturbances lowered it, and relaxed its atoms and its period. It is one model of many possible local structures. The disorder of so small a cell leaves a built-in field of about 0.5 V/nm in the film, in HSE06, which shifts its levels with depth.", "method": "Plane-wave PAW DFT in our DFT code, with waves that fade out about a cutoff of 510 eV and end at 561, the one k-point (¼, ¼, ¼) and 0.01 eV of Gaussian smearing. A model of springs sketched routes for this step, with its possible partners and the sides from which they meet. A learned potential followed those, and proposed 4 routes. The meta-GGA r²SCAN took a single point at each one's top, and relaxed the ends of each, with all atoms free in a fixed lattice. It ran a climbing-image nudged elastic band of five inner images on 3 of them, and the one with about the lowest top is given, with a preference for the named bonds and for low ends. The screened hybrid HSE06 then relaxed that route's ends and band again. The values in the double range-separated hybrid HISS are single points on HSE06's structures. The values in r²SCAN+rVV10 and the GGA RPBE are single points on r²SCAN's structures. The periodic images of each stage's fitted dipole are removed by this study's own model of layered dielectrics. Every functional's start, top and end were solved with a search for lower electronic states. This is one step at one site of one model, and another mechanism can be lower. The energies have no vibrations, tunnelling or temperature.", "known_errors": "Against 10 measured activation energies of H₂'s reaction with dangling bonds and of the H's loss, with zero-point terms, HSE06 was 0.35 eV off on average (16% of their size). That missed our marks, but beat predicting no change between like cases. The others' mean misses were: HISS 0.36 eV (17%), r²SCAN 0.39 eV (18%). At the Si and Ge of a channel, its barriers counted from H₂ in the gas were on average 0.33 eV too low (21%), and its energies to free an H atom 0.48 eV too high (18%). Some of the measured barriers count from H₂ dissolved in the oxide, which could move that first error by 0.1 eV (6%) either way. Those are all in Si, SiGe, SiC or SiO₂, and no other material's, passivant's or step's energy was checked. In 162 cases drawn at random, a wider search from another seed found a top over 0.1 eV lower in r²SCAN for 11, by up to 1.05 eV (65% of its barrier). In 124 cases, VASP's r²SCAN barrier on the same structures differed by 0.01 eV on average (0.9%). A site alone was relaxed once from the clean stack's structure, with no search for lower forms. ", "conventions": "The reaction energy is the end's less the start's. Each is this route's own local minimum, with the reactants or the products side by side, and their lowest form can lie well under it. Atoms keep their numbers in the clean stack, but for added ones and the site's own H, which follow those, and z runs across the layers. Each near atom is given in one periodic image, so a bond may cross the cell's edge. An IAO charge is an atom's charge in our DFT code's intrinsic atomic orbitals.", "bonds_in_HSE06": {"broken": ["Al127–O194", "H231–H232"], "formed": ["In45–H231", "In47–H231", "Al127–H232"]}, "barrier_eV": {"HSE06": 0.28, "HISS": 0.32}, "reverse_barrier_eV": {"HSE06": 1.93, "HISS": 2.22}, "reaction_energy_eV": {"HSE06": -1.65, "HISS": -1.9}, "agreement_of_the_functionals": {"spread_of_the_barrier": "0.08 eV, or 29% of HSE06's barrier", "all_give_the_reaction_energy_one_sign": true}, "paths": {"HSE06": {"distance_along_it_angstrom": [0.0, 0.91, 1.99, 3.13, 3.96, 5.15, 6.34], "uncorrected_energy_eV": [0.0, 0.28, -0.85, -1.09, -0.95, -1.2, -1.65], "lengths_angstrom": {"In45–H231": [2.79, 2.83, 3.07, 3.16, 2.87, 2.14, 1.87], "In47–H231": [2.93, 2.72, 2.86, 2.82, 2.43, 1.89, 1.89], "Al127–O194": [2.05, 2.07, 2.28, 2.63, 2.76, 2.79, 2.76], "Al127–H232": [3.21, 2.54, 1.68, 1.61, 1.55, 1.55, 1.59], "Al130–H231": [1.96, 1.73, 1.68, 1.66, 1.71, 2.31, 3.31], "H231–H232": [0.75, 1.03, 2.06, 1.98, 2.0, 1.95, 2.2]}}}, "rates": {"about": "Estimates as (kT/h) exp(−barrier/kT), with any zero-point term above, and with no entropy or tunnelling. They are for atoms that already lie as at that end, so the supply of a reactant isn't in them. A barrier under 0.15 eV has none, nor has a path with no top between its ends, or an end that is held or that lies over a dip. The isotope ratio is from the harmonic partition functions of the modes above. An error of 0.1 eV is a factor of 18 at 125 °C, and of 6 at 400 °C.", "forward at 125 °C": {"log10_per_second": {"HSE06": 10.9, "HISS": 10.4}, "spread_in_decades": 0.5, "rate_over_that_with_D_for_every_moving_H": 3.5}, "forward at 400 °C": {"log10_per_second": {"HSE06": 11.9, "HISS": 11.6}, "spread_in_decades": 0.3, "rate_over_that_with_D_for_every_moving_H": 2.4}, "reverse at 125 °C": {"log10_per_second": {"HSE06": -10.6, "HISS": -14.3}, "spread_in_decades": 7.4, "rate_over_that_with_D_for_every_moving_H": 2.1}, "reverse at 400 °C": {"log10_per_second": {"HSE06": -0.8, "HISS": -2.9}, "spread_in_decades": 4.3, "rate_over_that_with_D_for_every_moving_H": 1.7}}, "electrons_in_HSE06": {"gap of bixbyite In₂O₃, eV": 2.6, "start": {"iao_charges": {"H231": 0.0, "H232": 0.07, "Al127": 1.13, "Al130": 1.28, "In47": 0.82, "In45": 1.1}, "localised orbitals over the valence edge of bixbyite In₂O₃": [{"eV": 1.99, "spin": "both", "filling": 1.0, "largest_shares": {"In47": 0.18, "O216": 0.14, "Al127": 0.1, "H232": 0.1}}, {"eV": 5.67, "spin": "both", "filling": 0.0, "largest_shares": {"In45": 0.1, "In47": 0.06, "O194": 0.03, "O190": 0.03}}]}, "top": {"iao_charges": {"H231": -0.2, "H232": 0.01, "Al127": 1.15, "Al130": 1.21, "In47": 0.97, "In45": 1.18}, "localised orbitals over the valence edge of bixbyite In₂O₃": [{"eV": 2.06, "spin": "both", "filling": 1.0, "largest_shares": {"H231": 0.2, "H232": 0.18, "O216": 0.11, "In47": 0.09}}, {"eV": 5.68, "spin": "both", "filling": 0.0, "largest_shares": {"In45": 0.09, "In47": 0.07, "H232": 0.05, "O190": 0.04}}]}, "end": {"iao_charges": {"H231": -0.24, "H232": -0.29, "Al127": 1.24, "Al130": 1.26, "In47": 1.16, "In45": 1.17}, "localised orbitals over the valence edge of bixbyite In₂O₃": [{"eV": 0.52, "spin": "both", "filling": 1.0, "largest_shares": {"H231": 0.31, "O104": 0.12, "O98": 0.07, "O86": 0.06}}]}}, "ends_in_HSE06": {"start": [{"atom": "H231", "bonds_angstrom": {"H232": 0.755}}, {"atom": "H232", "bonds_angstrom": {"H231": 0.755}}, {"atom": "Al127", "bonds_angstrom": {"O216": 1.745, "O188": 1.785, "O116": 2.026, "O194": 2.052}, "bond_angles_degrees": [75.8, 92.8, 96.6, 98.7, 136.1, 168.5]}, {"atom": "Al130", "bonds_angstrom": {"O113": 1.763, "O176": 1.769, "O190": 1.823, "O219": 1.916}, "bond_angles_degrees": [95.0, 97.3, 102.6, 107.9, 117.6, 138.1]}, {"atom": "In47", "bonds_angstrom": {"O99": 2.09, "O205": 2.139, "O98": 2.207, "O216": 2.354}, "bond_angles_degrees": [81.5, 82.0, 94.7, 95.0, 102.6, 175.2]}, {"atom": "In45", "bonds_angstrom": {"O104": 2.136, "O194": 2.2, "O97": 2.214, "O190": 2.222, "O86": 2.224}}], "end": [{"atom": "H231", "bonds_angstrom": {"In45": 1.87, "In47": 1.888}, "bond_angles_degrees": [154.8]}, {"atom": "H232", "bonds_angstrom": {"Al127": 1.593, "Al130": 1.723}, "bond_angles_degrees": [138.2]}, {"atom": "Al127", "bonds_angstrom": {"H232": 1.593, "O216": 1.738, "O188": 1.754, "O116": 1.835}, "bond_angles_degrees": [90.9, 101.0, 106.4, 106.6, 114.4, 129.5]}, {"atom": "Al130", "bonds_angstrom": {"H232": 1.723, "O176": 1.773, "O113": 1.798, "O190": 1.829, "O219": 2.016}}, {"atom": "In47", "bonds_angstrom": {"H231": 1.888, "O99": 2.091, "O98": 2.101, "O205": 2.111, "O216": 2.18}}, {"atom": "In45", "bonds_angstrom": {"H231": 1.87, "O194": 2.124, "O104": 2.172, "O97": 2.185, "O190": 2.237, "O86": 2.281}}]}, "near_atoms_in_HSE06_angstrom": {"start": {"H232": [0.44, -0.4, -0.23], "H231": [0.64, -1.09, -0.47], "In47": [0.36, 1.83, -0.4], "Al130": [0.62, -1.38, 1.47], "O190": [-1.09, -1.71, 0.93], "O219": [1.92, 0.02, 1.31], "In45": [-2.09, -0.55, -0.68], "O98": [1.7, 0.7, -1.74], "Al127": [-1.46, 1.4, 1.61], "O104": [-0.72, -1.68, -1.87], "In43": [2.93, -0.76, -0.51], "O116": [0.13, 1.39, 2.87], "O113": [1.66, -2.62, 0.78], "O216": [-1.23, 2.98, 0.9], "O194": [-3.12, 1.02, 0.47], "In33": [0.65, -0.72, -3.16], "In41": [0.57, -3.36, -1.03], "O176": [0.33, -1.43, 3.21], "O85": [2.05, -2.07, -2.05], "O99": [-0.45, 3.02, -1.91], "O205": [1.64, 3.36, 0.37], "O188": [-2.62, 0.67, 2.75], "O86": [-3.05, 0.69, -2.26], "Al153": [0.75, 0.09, 3.99], "Al151": [-2.24, -2.91, 1.59], "O84": [-0.79, 0.64, -4.11], "In35": [-1.94, 2.22, -3.21], "O97": [-3.48, -2.01, -1.59], "Al121": [-4.18, 1.47, 1.9], "Al159": [0.12, 2.82, 3.91], "Al143": [3.03, -3.47, 1.67], "O224": [-0.2, 4.19, 2.93]}, "top, those over 0.1 Å from the start": {"H232": [0.0, 0.0, 0.0], "H231": [0.59, -0.8, -0.26], "In47": [0.44, 1.91, -0.4], "In45": [-2.21, -0.66, -0.65], "In43": [2.82, -0.76, -0.5], "In41": [0.52, -3.28, -1.0]}, "end, those over 0.1 Å from the start": {"H232": [-0.52, 0.17, 1.13], "H231": [-0.84, 0.62, -1.0], "In47": [0.48, 1.85, -0.46], "Al130": [0.43, -1.24, 1.43], "O190": [-1.12, -1.92, 0.74], "O219": [1.84, 0.18, 1.17], "In45": [-2.21, -0.62, -0.72], "Al127": [-1.19, 1.35, 1.97], "In43": [2.85, -0.8, -0.54], "O116": [0.3, 1.46, 3.04], "O113": [1.57, -2.46, 0.76], "O216": [-1.08, 2.66, 0.84], "O194": [-3.37, 0.78, 0.38], "In41": [0.46, -3.31, -0.98], "O176": [0.25, -1.36, 3.18], "O86": [-3.16, 0.64, -2.36], "Al153": [0.81, 0.05, 4.08], "Al151": [-2.27, -3.03, 1.52], "O97": [-3.55, -2.1, -1.63], "Al159": [0.22, 2.9, 4.02], "Al143": [2.98, -3.37, 1.63]}}, "run_times": ["r²SCAN relaxation in our DFT code (230 atoms): 73 s on 16 vCPUs (AMD EPYC).", "r²SCAN single point with a search for lower states in our DFT code, 5 runs (229 to 231 atoms): 100 to 281 s each on 16 vCPUs (AMD EPYC, Intel Xeon).", "sketches of the reaction's routes from a model of springs: 5 s on 2 vCPUs (AMD EPYC).", "searches for saddles and their ends with a learned potential, and not DFT (231 atoms): 66 s on one shared H100.", "r²SCAN single point in our DFT code, 4 runs (231 atoms): 32 to 54 s each on 16 vCPUs (AMD EPYC).", "r²SCAN relaxation of a reaction's end in our DFT code, 9 runs (229 to 231 atoms): 59 to 242 s each on 16 vCPUs (AMD EPYC, Intel Xeon).", "r²SCAN elastic band in our DFT code, 3 runs (231 atoms): 1,147 to 3,244 s each on 16 vCPUs (AMD EPYC, Intel Xeon).", "HSE06 relaxation in our DFT code (230 atoms): 186 s on 16 vCPUs (AMD EPYC).", "HSE06 single point with a search for lower states in our DFT code (230 atoms): 371 s on 32 vCPUs (AMD EPYC).", "HSE06 relaxation of a reaction's end in our DFT code, 3 runs (229 to 231 atoms): 11 to 14 s each on one H200.", "HSE06 elastic band in our DFT code (231 atoms): 81 s on one H200.", "HSE06 single point with a search for lower states in our DFT code, 4 runs (229 to 231 atoms): 26 to 32 s each on one H200.", "HISS single point with a search for lower states in our DFT code, 4 runs (229 to 231 atoms): 46 to 70 s each on one H200.", "HISS single point with a search for lower states in our DFT code (230 atoms): 462 s on 32 vCPUs (AMD EPYC).", "RPBE single point with a search for lower states in our DFT code, 5 runs (229 to 231 atoms): 64 to 132 s each on 16 vCPUs (AMD EPYC).", "r²SCAN+rVV10 single point with a search for lower states in our DFT code, 5 runs (229 to 231 atoms): 96 to 311 s each on 16 vCPUs (AMD EPYC, Intel Xeon).", "r²SCAN displacements of hydrogen in our DFT code, 3 runs (231 atoms): 233 to 284 s each on 16 vCPUs (AMD EPYC, Intel Xeon)."]}